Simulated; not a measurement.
{"formula": "BaSi2", "space_group": "P6/mmm", "property": "phonon-limited electrical resistivity", "method": {"name": "An attempt at harmonic phonons and their coupling to the electrons by linear response in r²SCAN, without spin–orbit coupling", "program": "dft", "known_error": "In our tests, several metals that have been made had an imaginary phonon in PBEsol, and of the 48 that didn't, three had one in r²SCAN."}, "notes": ["The remaining notes are on the crystal's structure and ground state.", "A real form can lie above another if it is made at high pressure or temperature. DFT can also misrank two forms, as r²SCAN puts rutile above anatase, and hcp Co above bcc."], "caution": "The crystal's structure or ground state is in some doubt; see the notes after the results.", "values": {"resistivity_300K_microohm_cm": null}, "structure": {"cell": {"a": 4.13, "c": 5.113}, "sites": [["Ba", "1a", 0, 0, 0], ["Si", "2d", "1/3", "2/3", 0.5]], "relaxed_in": "r²SCAN", "starting_structure": "a calculated one from the Materials Project"}, "ground_state": {"method": "r²SCAN", "program": "dft", "energy_above_hull_meV_per_atom": 63, "magnetic_order": "none"}, "notes_on_the_results": {"notes": ["No value is given. In r²SCAN it has an imaginary harmonic phonon, of 13.0i meV at q = (0, 0, 0.33) in the reciprocal axes of the cell that is given. The crystal may distort, or be held by its atoms' own motion, or the functional may be wrong. In that phonon, Si has 100% of the atoms' mean square displacement. That displacement is 100% along c. Of the mean square motion between Si and its nearest neighbours (Si), nearly all is across the bonds.", "The remaining notes are on the crystal's structure and ground state.", "The crystal lies 63 meV per atom above another structure of this formula, one from the Materials Project in space group Pnma."]}, "run_times": {"this_property": ["r²SCAN single point (3 atoms, 180 k-points): 6 s on 4 vCPUs (Intel Xeon).", "r²SCAN relaxation (3 atoms, 648 k-points, 5 steps): 10 s on 4 vCPUs (Intel Xeon).", "r²SCAN relaxation (3 atoms, 3,328 k-points, 4 steps): 8 s on 16 vCPUs (Intel Xeon).", "r²SCAN DFPT electron–phonon coupling with its ground state, Boltzmann resistivity and Eliashberg equations, stopped early after an imaginary phonon (3 atoms, 9×9×9 k-mesh, 3×3×3 q-mesh): 41 s on 16 vCPUs (Intel Xeon).", "Together these used 14 vCPU-minutes."]}}